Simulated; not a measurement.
{"material": "amorphous SiO₂/largely crystalline HfO₂ with an oxide layer of 75% Nb and 25% La", "family": "dipole layers between amorphous silica and largely crystalline hafnia", "design": {"dopant": "Nb", "codopant": "La", "share": 25}, "added_cations_1e14_per_cm2": {"La": 1.81, "Nb": 5.44}, "method": "Learned potentials made this structure. NEP89 quenched the two films, and PET-MAD relaxed them, and then, with every mass set to 25 u, melted the middle of the stack at 5000 K, held it at 3200 K for 4.5 ps, cooled it to 1400 K in 9 ps and then to 100 K, and relaxed it. r²SCAN at 500 eV (PAW, Γ point, dipole correction) then relaxed it for up to 12 steps, towards 0.12 eV/Å. Atoms tagged 0 stayed where the potentials put them, and those tagged 2 moved as one body. The undoped stacks' and crystalline oxides' values were calculated beforehand in the DFT code, with the same PAW files. A threshold shift is the vacuum step of a blank, which is the same stack with a layer of HfO₂, less this stack's.", "check_against_measurements": "This method missed its check: for six elements, differences between mean shifts were 0.32 V off, where 0.25 was allowed and predicting no change gives 0.44. That supports a large change's direction, and not its size. The other quantities are unchecked. No measured shift was compared for Nb.", "limits": "There is no silicon channel, gate metal or fixed charge, and the layer was put at the interface by hand. The potentials have no explicit long-range electrostatics. PET-MAD's energies favour large dipoles more than r²SCAN's do, so it probably exaggerates differences between layers. The slab's free faces can set its gap. The melt's height is fixed by an assumed volume for each oxide, which the added thickness mostly repeats.", "note": "This is one small glass. Its step scatters from glass to glass by 0.6 to 1.2 V, depending on the layer, so only the mean of many is a prediction. A state's shares are as the DFT code divides it among the atoms, and another division would give other shares.", "zero_of_the_shifts": "The blank only adds HfO₂ to HfO₂, which should shift nothing, yet its vacuum step lies 0.26 ± 0.05 V from that of the stack with no layer, for an unknown cause. So the zero of these shifts is unsure by about that much, and those from the blank were mostly more negative than the measured ones. This layer's mean shift is negative from the blank and positive from the stack with no layer, so the calculation doesn't show which way it moves a threshold.", "threshold_shift_of_all_cells_V": {"mean": -0.256, "standard_error": 0.071, "cells": 127, "mean_from_the_stack_with_no_layer": 0.009}, "r2SCAN": {"vacuum_step_hafnia_less_silica_eV": -1.181, "slab_gap_eV": 3.102, "highest_filled_state_shares": {"O": 0.95, "Si": 0.0, "Hf": 0.05, "Nb": 0.0, "La": 0.0}, "lowest_empty_state_shares": {"O": 0.33, "Si": 0.01, "Hf": 0.02, "Nb": 0.62, "La": 0.01}, "threshold_shift_V": 0.036, "largest_force_left_eV_per_angstrom": 0.081, "dopants": {"La": {"effective_coordination_number": 5.75, "oxygen_bond_angstrom": 2.455, "share_of_its_oxygens_on_Si": 0.31, "share_of_its_oxygens_on_Hf": 0.54}, "Nb": {"effective_coordination_number": 4.64, "oxygen_bond_angstrom": 1.917, "share_of_its_oxygens_on_Si": 0.33, "share_of_its_oxygens_on_Hf": 0.52}}, "Si_O_Si_bridges": 42, "oxygens_on_one_Si": 12, "O_O_bonds": 0}, "structure_from_the_learned_potentials": {"cell_angstrom": [10.5, 10.5, 30.0], "elements": "O O O O O O O O O Si O O Si Si O Si Si Si O O O O O O O Si O O O O O Si O O O O O O O O O O Si Si Si O Si O O O Si O O O Si Si O O Si Si Si O Si O Si Si O O Si O Si Si O Hf O O Hf Hf Hf O O Hf Hf O O O O Hf O O O O Hf Hf Hf Hf Hf O O O O Hf Hf O O O Hf O Hf O O O Hf Hf O O Hf O O Hf O Hf O O O Hf Hf O O O O O O Hf O O O O O O O O O O O O O O O O O Nb O Nb La La Nb O O O O O Nb Nb O Nb O O O O", "tags": "01101110110101000101001000100111001000011100110111111101000100000100111121112212122111121122111111222112222212221121222222121221111122122212111111111111111111111111111111", "positions_angstrom": [[2.528, 2.356, 7.958], [9.019, 8.153, 10.602], [9.277, 0.322, 10.721], [9.384, 2.866, 5.685], [1.042, 1.476, 15.769], [1.336, 4.139, 12.273], [2.05, 6.895, 11.168], [5.701, 1.542, 8.344], [5.258, 1.992, 10.917], [2.115, 8.171, 10.044], [9.777, 0.232, 5.955], [8.079, 6.305, 12.21], [1.121, 2.605, 8.732], [8.49, 1.695, 11.082], [4.651, 5.591, 5.416], [5.046, 5.304, 8.57], [5.757, 1.38, 6.731], [9.739, 9.457, 9.984], [10.267, 6.33, 7.771], [7.459, 1.371, 12.276], [6.161, 8.542, 8.073], [0.676, 4.146, 8.576], [4.256, 8.24, 12.931], [8.3, 8.687, 6.404], [2.06, 7.514, 8.556], [2.782, 2.344, 6.34], [4.38, 6.698, 16.071], [6.246, 7.569, 5.63], [6.214, 5.723, 7.538], [8.878, 7.543, 14.396], [0.79, 9.134, 10.311], [8.444, 6.643, 10.666], [2.756, 3.814, 5.652], [6.211, 10.37, 6.256], [7.637, 2.333, 9.857], [10.495, 1.789, 7.891], [9.468, 9.701, 8.41], [2.093, 6.323, 6.246], [4.251, 1.66, 6.118], [3.241, 9.166, 10.505], [1.269, 2.253, 10.342], [5.89, 8.741, 10.714], [6.706, 8.83, 6.576], [8.045, 3.649, 6.272], [4.947, 5.843, 14.782], [1.116, 6.797, 13.824], [3.29, 5.213, 6.234], [7.157, 6.694, 9.727], [9.549, 2.838, 11.537], [4.702, 6.666, 9.408], [0.318, 0.888, 14.458], [5.58, 4.033, 9.399], [5.231, 0.028, 12.562], [5.464, 2.572, 13.498], [1.117, 7.121, 7.285], [5.848, 1.524, 12.355], [1.428, 1.684, 5.691], [7.371, 4.934, 5.444], [9.78, 4.975, 8.537], [0.637, 2.722, 11.805], [6.162, 5.963, 5.933], [6.855, 2.518, 6.295], [9.676, 9.382, 6.839], [8.59, 4.231, 7.712], [10.389, 1.69, 6.259], [5.944, 7.739, 9.466], [3.717, 4.89, 7.764], [0.492, 8.458, 6.594], [5.551, 8.933, 12.295], [9.371, 5.46, 10.039], [6.032, 2.494, 9.596], [7.59, 7.168, 13.504], [3.528, 9.126, 24.584], [1.963, 1.057, 20.208], [0.632, 3.381, 18.855], [5.347, 3.884, 19.237], [1.779, 2.725, 24.154], [1.78, 7.974, 24.152], [5.264, 0.263, 17.098], [7.031, 6.685, 24.521], [8.581, 4.133, 17.851], [3.528, 5.31, 23.054], [5.279, 7.973, 24.153], [2.582, 3.599, 15.229], [5.135, 4.419, 15.606], [3.968, 8.068, 20.759], [3.824, 9.605, 16.27], [0.032, 0.06, 23.053], [9.225, 1.143, 14.784], [7.338, 2.558, 20.212], [0.027, 3.876, 24.578], [5.278, 9.44, 22.764], [10.225, 5.202, 17.95], [5.23, 2.235, 20.465], [5.198, 6.458, 20.33], [1.796, 4.348, 20.16], [4.596, 5.019, 17.535], [9.767, 6.806, 16.736], [0.03, 6.686, 24.52], [3.53, 1.436, 24.526], [1.78, 4.189, 22.762], [8.859, 7.715, 20.686], [5.28, 9.519, 20.208], [8.781, 9.444, 22.76], [1.781, 1.463, 22.572], [8.782, 6.715, 22.566], [8.779, 2.723, 24.147], [0.03, 9.127, 24.578], [8.638, 0.792, 20.088], [7.026, 3.874, 24.574], [5.276, 1.461, 22.566], [7.03, 1.434, 24.517], [7.407, 4.418, 19.342], [2.012, 7.421, 20.353], [5.279, 6.712, 22.569], [6.853, 0.151, 20.974], [5.277, 2.724, 24.148], [8.778, 4.192, 22.759], [8.785, 1.464, 22.564], [0.028, 5.309, 23.052], [1.782, 6.711, 22.569], [7.029, 0.058, 23.052], [0.768, 1.571, 12.985], [3.529, 3.877, 24.58], [0.201, 5.055, 21.038], [7.028, 5.309, 23.052], [3.529, 0.059, 23.058], [0.039, 0.599, 20.779], [1.35, 6.062, 19.015], [6.874, 5.415, 21.008], [3.122, 2.717, 20.513], [3.375, 5.534, 20.913], [1.782, 9.438, 22.76], [8.78, 7.976, 24.149], [4.059, 1.835, 16.567], [3.529, 6.684, 24.524], [0.029, 1.435, 24.524], [5.277, 4.191, 22.758], [6.613, 7.955, 20.406], [7.03, 9.125, 24.577], [3.639, 0.167, 20.918], [6.717, 1.684, 16.398], [2.944, 4.044, 17.971], [8.587, 9.332, 19.466], [5.258, 0.907, 19.027], [6.993, 9.771, 16.458], [1.94, 1.297, 18.311], [8.82, 6.345, 19.275], [6.928, 8.57, 13.066], [2.348, 8.808, 18.809], [3.847, 5.603, 13.571], [3.233, 8.164, 17.289], [9.52, 9.408, 16.415], [4.013, 2.54, 14.842], [2.648, 9.847, 12.678], [7.625, 7.856, 17.656], [8.282, 0.736, 16.405], [6.427, 6.345, 14.322], [0.459, 4.111, 16.468], [6.298, 5.951, 18.38], [5.259, 8.974, 18.269], [3.88, 6.639, 18.554], [10.404, 8.115, 15.474], [2.127, 5.848, 12.736], [1.685, 7.873, 16.26], [1.684, 2.824, 17.034], [8.873, 1.158, 18.112], [0.619, 9.779, 14.252], [0.249, 8.153, 20.809], [3.234, 1.169, 13.952]]}, "structure_after_r2SCAN": {"cell_angstrom": [10.5, 10.5, 30.0], "elements": "O O O O O O O O O Si O O Si Si O Si Si Si O O O O O O O Si O O O O O Si O O O O O O O O O O Si Si Si O Si O O O Si O O O Si Si O O Si Si Si O Si O Si Si O O Si O Si Si O Hf O O Hf Hf Hf O O Hf Hf O O O O Hf O O O O Hf Hf Hf Hf Hf O O O O Hf Hf O O O Hf O Hf O O O Hf Hf O O Hf O O Hf O Hf O O O Hf Hf O O O O O O Hf O O O O O O O O O O O O O O O O O Nb O Nb La La Nb O O O O O Nb Nb O Nb O O O O", "tags": "01101110110101000101001000100111001000011100110111111101000100000100111121112212122111121122111111222112222212221121222222121221111122122212111111111111111111111111111111", "positions_angstrom": [[2.528, 2.356, 7.958], [9.102, 8.141, 10.613], [9.31, 0.329, 10.683], [9.384, 2.866, 5.685], [1.143, 1.377, 15.479], [1.349, 4.056, 12.208], [2.011, 6.869, 11.136], [5.701, 1.542, 8.344], [5.292, 1.957, 10.894], [2.121, 8.16, 10.041], [9.777, 0.232, 5.955], [8.079, 6.254, 12.134], [1.121, 2.605, 8.732], [8.524, 1.704, 11.014], [4.651, 5.591, 5.416], [5.046, 5.304, 8.57], [5.757, 1.38, 6.731], [9.78, 9.461, 9.975], [10.267, 6.33, 7.771], [7.525, 1.369, 12.219], [6.161, 8.542, 8.073], [0.676, 4.146, 8.576], [4.402, 8.232, 12.927], [8.3, 8.687, 6.404], [2.06, 7.514, 8.556], [2.782, 2.344, 6.34], [4.332, 6.674, 15.848], [6.246, 7.569, 5.63], [6.214, 5.723, 7.538], [8.891, 7.419, 14.342], [0.839, 9.174, 10.277], [8.481, 6.651, 10.622], [2.756, 3.814, 5.652], [6.211, 10.37, 6.256], [7.656, 2.341, 9.802], [10.495, 1.789, 7.891], [9.468, 9.701, 8.41], [2.093, 6.323, 6.246], [4.251, 1.66, 6.118], [3.29, 9.103, 10.503], [1.31, 2.198, 10.297], [5.944, 8.777, 10.691], [6.706, 8.83, 6.576], [8.045, 3.649, 6.272], [4.939, 5.852, 14.572], [1.088, 6.684, 13.771], [3.29, 5.213, 6.234], [7.215, 6.738, 9.666], [9.578, 2.858, 11.44], [4.74, 6.655, 9.437], [0.318, 0.76, 14.255], [5.58, 4.033, 9.401], [5.357, 0.032, 12.612], [5.626, 2.657, 13.421], [1.117, 7.121, 7.285], [5.924, 1.536, 12.324], [1.428, 1.684, 5.691], [7.371, 4.934, 5.444], [9.78, 4.975, 8.537], [0.652, 2.656, 11.728], [6.162, 5.963, 5.933], [6.855, 2.518, 6.295], [9.676, 9.382, 6.839], [8.59, 4.231, 7.712], [10.389, 1.69, 6.259], [5.967, 7.747, 9.465], [3.717, 4.89, 7.764], [0.492, 8.458, 6.594], [5.669, 8.952, 12.284], [9.393, 5.448, 10.034], [6.049, 2.497, 9.581], [7.629, 7.133, 13.414], [3.54, 8.95, 24.251], [1.973, 0.837, 19.862], [0.662, 3.184, 18.574], [5.331, 3.717, 18.898], [1.792, 2.549, 23.821], [1.792, 7.798, 23.818], [5.266, 0.185, 16.769], [7.043, 6.509, 24.187], [8.574, 3.999, 17.558], [3.541, 5.134, 22.72], [5.292, 7.797, 23.819], [2.605, 3.694, 15.028], [5.139, 4.418, 15.374], [3.995, 7.93, 20.488], [3.813, 9.551, 15.937], [0.045, -0.116, 22.72], [9.244, 1.023, 14.575], [7.315, 2.409, 19.915], [0.039, 3.7, 24.244], [5.29, 9.264, 22.431], [10.229, 5.042, 17.726], [5.213, 2.074, 20.152], [5.222, 6.328, 20.045], [1.82, 4.163, 19.889], [4.549, 4.936, 17.288], [9.867, 6.693, 16.568], [0.042, 6.51, 24.187], [3.543, 1.26, 24.193], [1.792, 4.013, 22.429], [8.873, 7.581, 20.378], [5.283, 9.377, 19.882], [8.794, 9.268, 22.427], [1.794, 1.287, 22.239], [8.795, 6.539, 22.233], [8.792, 2.547, 23.814], [0.042, 8.952, 24.245], [8.649, 0.645, 19.804], [7.039, 3.698, 24.24], [5.288, 1.285, 22.233], [7.043, 1.258, 24.184], [7.369, 4.249, 19.021], [2.053, 7.279, 20.044], [5.292, 6.536, 22.235], [6.845, -0.001, 20.643], [5.29, 2.548, 23.814], [8.791, 4.017, 22.426], [8.797, 1.288, 22.231], [0.041, 5.133, 22.719], [1.794, 6.536, 22.235], [7.042, -0.118, 22.718], [0.742, 1.432, 12.802], [3.542, 3.701, 24.246], [0.154, 4.803, 20.706], [7.041, 5.134, 22.718], [3.542, -0.117, 22.724], [0.054, 0.41, 20.466], [1.365, 5.896, 18.772], [6.884, 5.258, 20.688], [3.124, 2.522, 20.204], [3.405, 5.36, 20.602], [1.794, 9.262, 22.427], [8.793, 7.8, 23.815], [4.049, 1.761, 16.207], [3.541, 6.509, 24.19], [0.042, 1.259, 24.19], [5.289, 4.015, 22.424], [6.619, 7.823, 20.065], [7.042, 8.95, 24.244], [3.682, 0.03, 20.6], [6.728, 1.569, 16.129], [2.939, 3.92, 17.757], [8.606, 9.196, 19.166], [5.254, 0.768, 18.693], [6.997, 9.652, 16.224], [2.01, 1.146, 17.988], [8.805, 6.214, 18.98], [7.071, 8.581, 12.991], [2.372, 8.772, 18.595], [3.879, 5.579, 13.342], [3.3, 8.134, 17.066], [9.547, 9.322, 16.225], [4.025, 2.631, 14.568], [2.775, 9.844, 12.65], [7.675, 7.682, 17.318], [8.293, 0.61, 16.175], [6.432, 6.357, 14.207], [0.436, 3.961, 16.224], [6.27, 5.819, 18.085], [5.191, 8.848, 17.931], [3.845, 6.555, 18.311], [10.474, 8.023, 15.316], [2.095, 5.766, 12.656], [1.727, 7.822, 16.083], [1.71, 2.718, 16.781], [8.896, 1.074, 17.86], [0.655, 9.656, 14.066], [0.264, 7.964, 20.507], [3.274, 1.436, 13.423]]}, "run_times": ["melt and quench of 2 cells with the learned potential PET-MAD, 64 runs (170 atoms): 2,543 to 5,488 s each on 4 vCPUs (AMD EPYC, Intel Xeon).", "r²SCAN relaxation, 128 runs (170 atoms): 110 to 845 s each on 16 vCPUs (AMD EPYC, Intel Xeon).", "HSE06 single point, 4 runs (170 atoms): 463 to 545 s each on 16 vCPUs (AMD EPYC)."]}